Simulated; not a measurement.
{"film": "amorphous In–Ga–Zn oxide (In:Ga:Zn = 3:1:2)", "defect": "one added H", "method": "Plane-wave PAW DFT in VASP 6.6.1, with the potentials In_d, Ga_d_GW, Zn, O and H, at 450 eV, in a periodic amorphous cell of about 72 metal atoms, made self-consistent at the one k-point (¼, ¼, ¼). Each run begins with a rough one in PBEsol, which in a charged cell gives a BRMIX warning, as it starts from neutral atoms. Every run is a single point at a structure that r²SCAN relaxed in our DFT code, in a cell that a learned potential had quenched. A defect's structure is a minimum from a search about one site. It needn't be the lowest there, nor its charge the stable one. The cell has one defect for about 100 O, and a uniform background cancels any charge. Its O are matched to the perfect film's by the least movement, which also names any vacant site, and a distance from the defect is from the nearest of that site and its H. r²SCAN and LAK are meta-GGAs, and HSE06 is a screened hybrid. A quadrupole coupling, as NMR sees it, is C_Q = eQV_zz/h, where V_zz is the largest principal value in size of the electric field gradient at the nucleus, with the atoms at rest and no spin. η is that tensor's asymmetry, from 0 to 1, and near 1 the sign of C_Q means little. Q is 2.85783 for ²H, −25.58 for ¹⁷O, 772 for ¹¹⁵In, 107 for ⁷¹Ga and 122 for ⁶⁷Zn, in mb (Pyykkö, Mol. Phys. 116, 1328, 2018), the last good to 8%. The cores are frozen, so their polarisation is left out. The atoms described are any H, any hydroxyl's O, the nearest metal to any H on metal and, where electrons are trapped, the nearby metal or pair of metals whose spheres gain most s electrons in r²SCAN. Beside an H, those must also match the metals that hold the electrons in our DFT code. If that leaves no O or no metal, the most changed one is added, which is that within 4 Å whose 1s level the defect moves most, up or down. In, Ga and Zn count as bonded to O within 2.65, 2.35 and 2.5 Å, and to H within 2.45, 2.2 and 2.25, and H to O within 1.3.", "film's_making": "The film is modelled by 7 cubic, periodic and stoichiometric cells of 168 atoms, with no surface and no hydrogen of their own. A learned potential cooled each from a melt, at 10 K/ps from 1,900 to 700 K, at no pressure. 1 more of this film's cells was dropped for beginning to crystallise. r²SCAN relaxed the cells to zero pressure, though a cube keeps a shear stress of about 1 GPa, and aged them: it put a vacancy (neutral, and +2) or a proton at each O, or a hydride beside each metal atom, relaxed, undid that and relaxed again, and kept any form that was over 0.04 eV lower with no O–O or metal–metal bond. A wider search can still find lower ones. A sputtered or ALD film isn't made so, and its structure may differ.", "known_errors": "Against PySCF's r²SCAN with all electrons in 11 small molecules, the gradients at In, Ga and Zn were on average 10 to 12% too small with the usual potentials, and 2 to 4% with semicore ones, which free the next s and p shells. With either they were about 4% too small at O, and 3% too large at H. In four cells of amorphous InGaZnO₄, semicore potentials raised In's by 10%, Ga's by 9% and Zn's by 4%. No value here is corrected for that. In five defects' cells with the usual potentials, a cutoff of 600 eV or four k-points moved an element's in r²SCAN by under 1% on average. No larger cell was tried, and no second code has repeated a film.", "lab_check": "Against seven measured couplings of Zn, Ga and O in crystalline oxides and hydroxides, r²SCAN's median miss was 20%, which misses our bar of 15%, LAK's 20% and HSE06's 18%. r²SCAN's were 20 to 26% too small at three Ga, 43% at the one Zn, and up to 17% too large at three O. With semicore potentials, which we tried afterwards, its median miss was 18%. We found none at In or H, or in a film.", "series": "Quadrupole couplings: added H atoms in amorphous In–Ga–Zn oxide (In:Ga:Zn = 3:1:2)", "cell": {"name": "cell 6, site 99", "atoms_with_no_defect": "In36 Ga12 Zn24 O96", "side_Å": 12.86, "film's_density_g/cm³": 6.19}, "charge": "−1", "hydrogen_is": "a hydroxyl", "atoms_within_4_Å_of_the_defect_or_described_below,_by_their_numbers_in_this_cell,_xyz_in_Å": "H 168: 0.00 0.00 0.00; O 129: -0.19 -0.60 0.74; O 167: -1.18 1.10 -1.06; In 7: -2.42 -0.53 -0.12; In 13: 0.83 0.44 2.41; Zn 49: -0.11 -2.59 0.11; Zn 51: 2.56 -0.72 -0.21; Zn 70: -0.77 2.61 0.10; O 99: 1.55 -2.18 -0.93; O 128: 0.70 2.41 1.34; O 106: 2.38 0.88 -1.43; In 28: 0.52 1.12 -2.69; O 126: 2.63 0.48 1.30; Zn 53: 2.43 2.21 0.16; O 117: -1.93 -2.68 -0.66; O 95: -1.10 -0.34 -3.42; O 122: -3.00 -1.00 1.78; O 113: -0.92 0.67 3.54; O 163: -0.57 -3.06 2.10; O 116: -2.30 2.87 1.40; In 5: -2.67 1.08 -2.71", "about_this_form": ["Its H is bonded as at charge +1, and metals nearby trap the two further electrons. Except in Ga-rich films with no In, such forms nearly always lie over their site's form at +1 in HSE06, even with the Fermi level at the conduction edge.", "The film doesn't go back once this defect is undone, so its changes include a lasting rearrangement."], "nuclei": [{"nucleus": "²H of atom 168", "is": "a hydroxyl's H", "neighbours_(and_how_many_O_each_metal_has)": "nearest O at 0.972 and 1.93 Å; its O has Zn at 2.09 Å (5 O), In at 2.21 Å (6 O), In at 2.39 Å (6 O)", "C_Q_MHz": {"r²SCAN": 0.275, "LAK": 0.274, "HSE06": 0.277}, "η": {"r²SCAN": 0.06, "LAK": 0.06, "HSE06": 0.06}}, {"nucleus": "¹⁷O of atom 129", "is": "a hydroxyl's O", "neighbours_(and_how_many_O_each_metal_has)": "Zn at 2.09 Å (5 O), In at 2.21 Å (6 O), In at 2.39 Å (6 O); H at 0.972 Å", "from_the_defect_Å": 0.97, "in_the_perfect_film": "Zn at 1.96 Å (5 O), In at 2.10 Å (6 O), In at 2.22 Å (6 O)", "moved_from_there_Å": 0.18, "in_the_perfect_film_in_r²SCAN": {"C_Q_MHz": 4.48, "η": 0.99}, "C_Q_MHz": {"r²SCAN": -5.56, "LAK": -5.94, "HSE06": -5.53}, "η": {"r²SCAN": 0.8, "LAK": 0.7, "HSE06": 0.84}}, {"nucleus": "¹¹⁵In of atom 28", "is": "a metal with a share of the trapped electrons", "neighbours": "O at 2.17, 2.26, 2.30 and 2.36 Å; nearest metal Zn at 2.75 Å", "from_the_defect_Å": 2.96, "in_the_perfect_film": "O at 2.13, 2.13, 2.17, 2.18 and 2.19 Å; nearest metal Zn at 3.21 Å", "moved_from_there_Å": 1.01, "s_electrons_gained_in_r²SCAN": 0.18, "in_the_perfect_film_in_r²SCAN": {"C_Q_MHz": 212, "η": 0.5}, "C_Q_MHz": {"r²SCAN": -238, "LAK": -249, "HSE06": -256}, "η": {"r²SCAN": 0.84, "LAK": 0.77, "HSE06": 0.81}}], "other_atoms_within_4_Å": {"columns": "the atom (and its neighbours), its distance from the defect in Å, C_Q in MHz in the perfect film in r²SCAN, the same here in r²SCAN, LAK and HSE06, and η here in r²SCAN", "rows": ["O 167 (In3Zn) 1.93 -0.93 -2.23 -2.10 -2.32 0.73", "In 7 (6 O) 2.48 -192 -227 -226 -238 0.55", "In 13 (6 O) 2.59 207 -196 -196 -208 0.60", "Zn 49 (5 O) 2.60 -18.4 -12.2 -12.6 -12.8 0.38", "Zn 51 (4 O) 2.67 18.6 -21.6 -21.8 -22.3 0.77", "Zn 70 (4 O, was 5 O) 2.72 -16.2 17.5 17.9 18.0 0.81", "O 99 (InGaZn2, was In2Zn2) 2.83 1.52 2.16 1.98 2.27 0.87", "O 128 (InZn3) 2.84 -2.43 -2.40 -2.33 -2.40 0.20", "O 106 (In2Zn2, was InZn3) 2.92 4.33 -3.79 -3.72 -3.98 0.62", "O 126 (In2Zn2) 2.97 -2.27 -2.74 -2.67 -2.85 0.86", "Zn 53 (5 O) 3.29 13.8 24.0 24.6 24.1 0.44", "O 117 (In2Zn2) 3.37 -2.51 -2.04 -2.03 -2.04 0.86", "O 95 (In3Ga) 3.61 -3.32 -2.10 -2.05 -2.14 0.86", "O 122 (In2Ga) 3.63 5.18 4.99 4.59 5.25 0.62", "O 113 (In2Zn) 3.72 5.27 5.39 4.95 5.67 0.73", "O 163 (InGaZn2) 3.76 -4.57 -3.98 -3.81 -4.13 0.45", "O 116 (In3Zn) 3.94 -2.20 -2.02 -1.90 -2.11 0.62", "In 5 (6 O) 3.95 -105 -152 -150 -159 0.64"]}, "run_times": ["r²SCAN ground state, with core levels and field gradients, in VASP, 2 runs (168 to 169 atoms): 914 to 1,043 s each on 16 vCPUs (Intel Xeon).", "LAK ground state, with core levels and field gradients, in VASP (169 atoms): 581 s on 16 vCPUs (Intel Xeon).", "HSE06 ground state, with core levels and field gradients, in VASP (169 atoms): 4,043 s on 16 vCPUs (AMD EPYC)."]}